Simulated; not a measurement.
{"title": "B(C₂H₅)₂* → BH(C₂H₅)* + C₂H₄(g), at the two atoms of one dimer (Ge–B(C₂H₅)₂ and Ge–H) on otherwise H-covered Si(001)-2×1, with its top layer of Ge", "sort": "β-hydride elimination", "process": "epitaxy on Si from the vapour, or its doping, pretreatment or contamination", "equation": "B(C₂H₅)₂* → BH(C₂H₅)* + C₂H₄(g)", "surface": "H-covered Si(001)-2×1, with its top layer of Ge: rows of dimers, eight to a cell. Each dangling bond bears H, except at the reacting site. The site is the two atoms of one dimer (Ge and Ge), of which the first bears B(C₂H₅)₂ and the second H. In the equation, * marks a group on the surface.", "series": [{"series": "β-hydride elimination, as the reaction changes (crystal: Si; face: (001)-2×1; cover of the other sites: H; site: the two atoms of one dimer; other atom's group: H; top layers: with its top layer of Ge)", "what_changes": "the reaction", "here": "B(C₂H₅)₂* → BH(C₂H₅)* + C₂H₄(g), at the two atoms of one dimer (Ge–B(C₂H₅)₂ and Ge–H)"}, {"series": "β-hydride elimination, as the top layers change (reaction: B(C₂H₅)₂* → BH(C₂H₅)* + C₂H₄(g); crystal: Si; face: (001)-2×1; cover of the other sites: H; site: the two atoms of one dimer; other atom's group: H)", "what_changes": "the top layers", "here": "with its top layer of Ge, at the two atoms of one dimer (Ge–B(C₂H₅)₂ and Ge–H)"}], "method": {"slab": "The slab has 7 atomic layers, and was built at the bulk's r²SCAN+rVV10 lattice constants. Its lowest two layers are held, as is the underside's ending of H. The top's reconstruction and cover were chosen, and weren't tested against others. For this record DFT relaxed all but the 64 held atoms of the slab's 174 (BGe₁₆Si₉₆C₄H₅₇), in a periodic cell of 15.37 by 15.37 Å at 90° (2.36 nm²) that is 27.5 Å high. Any DFT that went into making the slab beforehand, as for its lattice constants, was done in our DFT code, another plane-wave PAW code.", "dft": "Plane-wave PAW DFT in VASP 6.6.1, with a cutoff of 500 eV, the single k-point (0.25, 0.25), Gaussian smearing of 0.02 eV and a dipole correction. Each gas is one molecule in a box, at the same cutoff. The PAW datasets are VASP's B_GW, C_GW_new, Ge_d, H_GW and Si, whose projectors are applied in real space on slabs. Structures were converged on r²SCAN+rVV10's own forces, to 0.03 eV/Å unless a doubt says otherwise, by our optimiser, in which a learned potential only chooses the next point. Each energy is then a single point from a fresh start, with its total moment held at a whole number. Where a closed shell on a slab had orbitals that polarise easily, or a narrow gap, a start with opposed moments was tried too, and a triplet if that won, if the gap was narrow or, in r²SCAN+rVV10, if one atom had filled and empty levels close together. A molecule with a small gap was tried at other total moments. Other methods began from r²SCAN+rVV10's moments, and on a slab kept an open shell's total. The lowest state is given, and that search can miss a lower one. The values in HSE06-D3(BJ), rev-vdW-DF2 and RPBE are such single points on r²SCAN+rVV10's structures, and not those methods' own minima or saddles. RPBE has no dispersion term, so can put a state that dispersion binds, as it does a large adsorbed molecule, far too high. Short launches in RPBE start each run, seed its spins, and print the charges of r²SCAN+rVV10's orbitals, which they then hold still. Their energies and forces, of which VASP can warn, aren't used.", "search": "Paths were searched with the potential PET-MAD (PET-MAD-S 1.6, learned from r²SCAN without spin), with D3(BJ) added. From 2 choices of reacting atoms it relaxed 112 poses with the bonds half made, tried to climb from 16 of them to saddles, and drove the bonds from 10 other starts, and found 17 paths, repeats included. 3 of the lowest paths were then tried in DFT. The record gives one that runs downhill from the gas if there is one, and otherwise the lowest, preferring those without side reactions. A lower path, or another reaction altogether, may exist.", "clusters": "A value “on a cluster” is the slab's in HSE06-D3(BJ), plus the named method's less HSE06-D3(BJ)'s on C3H11BGe, which is cut from each structure around the reacting atoms, with H on its 4 cut bonds. A gas is its own cluster. Those runs are PySCF's, all-electron and scalar-relativistic (X2C), with density fitting and no counterpoise correction. The functionals are in x2c-TZVPPall with added diffuse functions, and the VV10 and rVV10 terms are evaluated on densities that were converged without them. CCSD(T) is on restricted Hartree–Fock orbitals in x2c-TZVPPall, with a frozen core, and without the empty natural orbitals that MP2 and HSE06 hardly fill. MP2 adds those orbitals and the step to x2c-QZVPPall with diffuse functions, without extrapolating. Whatever the cluster leaves out, such as most of a molecule's binding by dispersion, stays the hybrid's. As a test of the cut, the change from r²SCAN+rVV10 to HSE06-D3(BJ) in the reaction energy differs by 0.00 eV between cluster and slab, or 0% of that value. In six other cases, ωB97M-V's values on a cluster lay a mean 0.07 eV (6%) from its values on the whole slab in our DFT code, mostly binding more, and 0.19 eV (25%) for one adsorption.", "zero_point_terms": "They are harmonic, from the vibrations of 12 atoms at and around the reacting bonds, with all the others held. Each is for r²SCAN+rVV10's own states, and needn't suit a method whose value is between others. DFT's are from central differences of 0.03 Å, which soften the turning of an X–H, so that a free H₂'s or HF's reads up to about 200i cm⁻¹. "}, "known_errors": ["Too few measurements were found to check this sort of step. Against 2 barriers to ethylene's leaving from ethyl groups on Si(001), with and without Ge, with zero-point terms added and the lowest of our mechanisms for each, r²SCAN+rVV10 was off by 0.06 eV on average (3% of their mean size), and too high in 1. On the same structures the error was 0.17 eV (9%) in HSE06-D3(BJ), 0.16 eV (8%) in rev-vdW-DF2, 0.59 eV (31%) in RPBE. Both references rest on desorption peaks with an assumed prefactor, and are uncertain by about 15%. These checks, and any counts of repeated searches, are from calculations in our DFT code, another code. On our DFT code's structures for 81 cases, VASP's barriers and energies differed from that code's by a mean 0.016 eV in r²SCAN+rVV10 (1.4% of their mean size), by 0.009 eV or less in HSE06-D3(BJ) and RPBE (under 1%), and by 0.031 eV in rev-vdW-DF2 (3%). In the 38 quickest of 64 cases that were repeated whole, r²SCAN+rVV10's values differed by a median 0.013 eV (1%). But three of those searches ended with another path or site, and had values up to fourfold, or 1.5 eV, apart.", "In 94 random steps of this kind, a second search with two to four times the tries found a path more than 0.1 eV lower, or one with no barrier, in 6, where barriers averaged 1.0 eV. Six slower ones hadn't ended, and neither search can find a mechanism that wasn't among its routes.", "In our DFT code, a finer k-mesh moved barriers and reaction energies by under 0.01 eV on average (under 1%), and by 0.17 eV at most.", "Energies are electronic ones, extrapolated to no smearing, with no zero-point, thermal or entropy terms and no spin–orbit coupling. They hold for this slab and coverage, and the slab's size wasn't varied for this case."], "reacting_bonds": {"site_and_mechanism": "the group's β H atom goes to the B atom that bore the alkyl", "bonds_to_form": ["H171–B160"], "bonds_to_break": ["C169–H171", "B160–C168"], "bonds_free_to_break_or_stay": ["B160–C169"]}, "outcome": "No saddle was found. The atoms were dragged into the product's bonding, and fell out of it when they were let go. So as far as it was followed, the step needs only the rise to the products apart. The rest of the way to the gas wasn't calculated.", "values": [{"quantity": "rise with no saddle", "definition": "The energy of the products apart less that of the surface before the step. r²SCAN+rVV10 found no saddle on the way. The other methods didn't test for one.", "eV": {"r²SCAN+rVV10": 1.73, "CCSD(T) on a cluster": 1.6, "HSE06-D3(BJ)": 1.79, "rev-vdW-DF2": 1.6, "RPBE": 1.14, "ωB97M-V on a cluster": 1.66}, "agreement": "The slab's 3 methods with dispersion span 0.19 eV, or 11% of r²SCAN+rVV10's value.", "zero_point_term_to_add_eV": {"r²SCAN+rVV10": -0.19}}, {"quantity": "reaction energy", "definition": "The energy of the products apart less that of the surface before the step. It's negative where the step releases energy. The surface after was relaxed from this path's end, and may not be in its lowest form.", "eV": {"r²SCAN+rVV10": 1.73, "CCSD(T) on a cluster": 1.6, "HSE06-D3(BJ)": 1.79, "rev-vdW-DF2": 1.6, "RPBE": 1.14, "ωB97M-V on a cluster": 1.66}, "agreement": "The slab's 3 methods with dispersion agree on the sign, and span 0.19 eV, or 11% of r²SCAN+rVV10's value. RPBE, without dispersion, has the same sign as r²SCAN+rVV10.", "zero_point_term_to_add_eV": {"r²SCAN+rVV10": -0.19}}], "notes": ["HSE06-D3(BJ)'s exact exchange is on VASP's coarser grid (PRECFOCK = Fast). "], "states": {"about": "All of these are r²SCAN+rVV10's, unless a key names another method. An atom's number is its place in the cell, and a bonded neighbour is any atom within about 1.3 times the sum of the covalent radii, which at a saddle can be a mere contact. Energies count from the surface before the step, with any arriving gas far away. Stiff vibrations are the harmonic ones above 1300 cm⁻¹, of the atoms around the reacting bonds alone. A slab's gap and edges are those of the whole thin slab at its k-points, surface states and underside included, so they aren't the material's own. Those points omit Γ, so they can overstate even the slab's gap, and serve only to compare states. Where a molecule has no bound empty level, its LUMO is a state of its box. The dipole is the whole cell's, and is positive where its positive end is on top. Bader's charges are left out where their basins were doubtful, and on a slab with covalent bonds between like atoms, where their signs can mislead. Hirshfeld's are on another scale, and are usually several times smaller. ", "in_order": [{"state": "the surface before the step", "is": "a minimum", "energy_eV": 0.0, "lengths_Å": {"H171–B160": 2.73, "C169–H171": 1.09, "B160–C168": 1.56, "B160–C169": 2.47}, "bonded_neighbours_Å": {"B160": "C161 1.55, C168 1.56, Ge11 2.07", "C168": "H174 1.10, H173 1.10, C169 1.55, B160 1.56", "C169": "H170 1.09, H172 1.09, H171 1.09, C168 1.55", "H171": "C169 1.09"}, "hirshfeld_charges_e": {"B160": 0.13, "C168": -0.14, "C169": -0.1, "H171": 0.03}, "gap_eV": {"r²SCAN+rVV10": 2.01, "HSE06-D3(BJ)": 2.45}, "band_edges_from_the_vacuum_eV": {"r²SCAN+rVV10": {"highest_filled": -5.1, "lowest_empty": -3.09}, "HSE06-D3(BJ)": {"highest_filled": -5.33, "lowest_empty": -2.87}}, "dipole_e_Å": 0.5}, {"state": "the path's start", "is": "a minimum", "energy_eV": 0.0, "lengths_Å": {"H171–B160": 2.73, "C169–H171": 1.09, "B160–C168": 1.56, "B160–C169": 2.47}}, {"state": "the path's end", "is": "no minimum, but the point to which the atoms were dragged", "energy_eV": 1.62, "lengths_Å": {"H171–B160": 1.2, "C169–H171": 3.46, "B160–C168": 3.66, "B160–C169": 3.86}}, {"state": "the surface after the step", "is": "a minimum", "lengths_Å": {"H171–B160": 1.2}, "stiff_vibrations_per_cm": [1380, 2565, 2887, 3029], "bonded_neighbours_Å": {"B160": "H171 1.20, C161 1.54, Ge11 2.05", "H171": "B160 1.20"}, "hirshfeld_charges_e": {"B160": 0.1, "H171": -0.06}, "gap_eV": {"r²SCAN+rVV10": 2.01, "HSE06-D3(BJ)": 2.45}, "band_edges_from_the_vacuum_eV": {"r²SCAN+rVV10": {"highest_filled": -5.18, "lowest_empty": -3.18}, "HSE06-D3(BJ)": {"highest_filled": -5.41, "lowest_empty": -2.96}}, "dipole_e_Å": 0.39}, {"state": "the leaving gas", "is": "a molecule of C₂H₄", "stiff_vibrations_per_cm": [1375, 1464, 1679, 3116, 3130, 3192, 3221], "bonded_neighbours_Å": {"C168": "H173 1.09, H174 1.09, C169 1.33", "C169": "H170 1.08, H172 1.08, C168 1.33"}, "hirshfeld_charges_e": {"C168": -0.09, "C169": -0.09}, "homo_lumo_gap_eV": {"r²SCAN+rVV10": 6.23, "HSE06-D3(BJ)": 7.09}}]}, "structures": {"about": "Positions in Å of the reacting groups and the atoms that hold them, with the vacuum along +z. The slab is periodic in its plane, so two bonded atoms may be printed a cell apart. The minima and saddles are r²SCAN+rVV10's.", "the path's start": "Ge11 8.40 7.69 15.12; B160 7.79 7.63 17.10; C161 6.28 7.71 17.47; C168 8.89 7.49 18.20; C169 9.38 8.94 18.46; H170 10.12 8.96 19.26; H171 9.84 9.37 17.57; H172 8.55 9.60 18.75; H173 8.48 7.09 19.13; H174 9.75 6.88 17.91", "the surface after the step": "Ge11 8.34 7.68 15.11; B160 7.69 8.09 17.00; C161 6.45 7.50 17.71; H171 8.30 8.99 17.51"}, "run_times": ["relaxations with the learned potential PET-MAD and D3(BJ) (174 atoms): 86 s on 8 vCPUs (AMD EPYC).", "search for the step's paths with the learned potential PET-MAD and D3(BJ) (174 atoms): 3,993 s on 16 vCPUs (AMD EPYC).", "single points of a molecule or a capped cluster in HSE06-D3(BJ), ωB97M-V, r²SCAN+rVV10, in a triple-zeta basis, in PySCF, 3 runs (6 to 16 atoms): 18 to 78 s each on 8 vCPUs (AMD EPYC).", "CCSD(T) of a molecule or a capped cluster in a triple-zeta basis, with MP2 in a quadruple-zeta one, in PySCF, 3 runs (6 to 16 atoms): 14 to 119 s each on 8 vCPUs (AMD EPYC)."]}